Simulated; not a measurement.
{"material": "amorphous SiO₂/largely crystalline HfO₂ with an oxide layer of 75% Bi and 25% La", "family": "dipole layers between amorphous silica and largely crystalline hafnia", "design": {"dopant": "La", "codopant": "Bi", "share": 75}, "added_cations_1e14_per_cm2": {"Bi": 5.44, "La": 1.81}, "method": "Learned potentials made this structure. NEP89 quenched the two films, and PET-MAD relaxed them, and then, with every mass set to 25 u, melted the middle of the stack at 5000 K, held it at 3200 K for 4.5 ps, cooled it to 1400 K in 9 ps and then to 100 K, and relaxed it. r²SCAN at 500 eV (PAW, Γ point, dipole correction) then relaxed it for up to 12 steps, towards 0.12 eV/Å. Atoms tagged 0 stayed where the potentials put them, and those tagged 2 moved as one body. The undoped stacks' and crystalline oxides' values were calculated beforehand in the DFT code, with the same PAW files. A threshold shift is the vacuum step of a blank, which is the same stack with a layer of HfO₂, less this stack's.", "check_against_measurements": "This method missed its check: for six elements, differences between mean shifts were 0.32 V off, where 0.25 was allowed and predicting no change gives 0.44. That supports a large change's direction, and not its size. The other quantities are unchecked. No measured shift was compared for Bi.", "limits": "There is no silicon channel, gate metal or fixed charge, and the layer was put at the interface by hand. The potentials have no explicit long-range electrostatics. PET-MAD's energies favour large dipoles more than r²SCAN's do, so it probably exaggerates differences between layers. The slab's free faces can set its gap. The melt's height is fixed by an assumed volume for each oxide, which the added thickness mostly repeats.", "note": "This is one small glass. Its step scatters from glass to glass by 0.6 to 1.2 V, depending on the layer, so only the mean of many is a prediction. A state's shares are as the DFT code divides it among the atoms, and another division would give other shares.", "zero_of_the_shifts": "The blank only adds HfO₂ to HfO₂, which should shift nothing, yet its vacuum step lies 0.26 ± 0.05 V from that of the stack with no layer, for an unknown cause. So the zero of these shifts is unsure by about that much, and those from the blank were mostly more negative than the measured ones.", "threshold_shift_of_all_cells_V": {"mean": -0.705, "standard_error": 0.06, "cells": 126, "mean_from_the_stack_with_no_layer": -0.448}, "r2SCAN": {"vacuum_step_hafnia_less_silica_eV": -2.014, "slab_gap_eV": 3.926, "highest_filled_state_shares": {"Si": 0.03, "O": 0.82, "Hf": 0.01, "Bi": 0.14, "La": 0.0}, "lowest_empty_state_shares": {"Si": 0.01, "O": 0.45, "Hf": 0.12, "Bi": 0.32, "La": 0.1}, "threshold_shift_V": -0.388, "largest_force_left_eV_per_angstrom": 0.082, "dopants": {"Bi": {"effective_coordination_number": 3.51, "oxygen_bond_angstrom": 2.17, "share_of_its_oxygens_on_Si": 0.39, "share_of_its_oxygens_on_Hf": 0.44}, "La": {"effective_coordination_number": 5.28, "oxygen_bond_angstrom": 2.436, "share_of_its_oxygens_on_Si": 0.18, "share_of_its_oxygens_on_Hf": 0.64}}, "Si_O_Si_bridges": 44, "oxygens_on_one_Si": 8, "O_O_bonds": 0}, "structure_from_the_learned_potentials": {"cell_angstrom": [10.5, 10.5, 30.0], "elements": "Si O O O O O Si Si Si O O Si O O O O Si O Si O O Si Si O O O Si O O Si O O Si Si O Si O Si O O Si Si Si O O O O O Si O O O O O O O O O Si O O O Si O Si O Si O O O Si O Hf Hf Hf O O O O O O O O O O O O Hf Hf Hf O O Hf Hf Hf O Hf Hf O Hf Hf O O O O O Hf O O O Hf Hf O Hf O O O Hf O Hf O O O O O O O O Hf O O O O O O Hf Hf Hf O Hf O O O O Bi O O Bi O Bi La O O O La Bi Bi O Bi O O O O O", "tags": "11100010111010010101100000010100011110001100100101010010101101101001010122221122211221111112112221212121112211112111221221111222221221212221112211111111111111111111", "positions_angstrom": [[10.402, 7.34, 11.788], [8.956, 5.12, 10.043], [4.724, 10.119, 10.219], [1.648, 9.165, 5.81], [3.771, 7.743, 5.432], [7.476, 1.032, 6.073], [4.11, 3.763, 12.781], [8.667, 5.42, 8.486], [7.708, 5.028, 11.119], [0.543, 0.778, 12.895], [6.666, 3.996, 10.456], [5.131, 8.196, 6.219], [8.632, 8.506, 15.043], [7.151, 5.95, 8.366], [3.136, 3.356, 7.375], [4.155, 8.714, 12.433], [9.757, 3.975, 6.464], [8.27, 4.413, 12.479], [4.71, 3.02, 7.347], [4.725, 2.762, 11.638], [1.838, 4.309, 9.599], [0.182, 9.459, 6.426], [2.316, 7.725, 6.128], [6.136, 0.165, 8.095], [9.752, 8.157, 6.088], [8.655, 4.036, 7.652], [6.038, 0.501, 6.535], [2.392, 10.184, 11.061], [9.465, 2.635, 5.658], [1.532, 4.652, 11.181], [4.958, 1.707, 6.409], [1.26, 6.576, 5.709], [10.224, 6.617, 6.274], [3.67, 9.182, 10.969], [3.552, 2.96, 14.078], [5.747, 2.696, 10.371], [9.644, 6.896, 13.17], [5.891, 5.716, 7.377], [1.317, 1.88, 8.677], [0.708, 3.971, 7.181], [6.196, 10.408, 9.681], [5.877, 5.631, 14.586], [0.189, 0.71, 8.835], [9.818, 6.382, 7.845], [7.635, 8.509, 12.625], [0.458, 9.828, 8.002], [9.933, 0.17, 5.71], [6.63, 1.311, 10.415], [9.016, 1.282, 6.426], [2.941, 4.645, 12.028], [6.062, 6.858, 6.203], [10.47, 0.328, 10.395], [9.345, 1.273, 8.047], [4.539, 5.926, 8.269], [3.51, 7.802, 10.065], [2.402, 7.455, 7.738], [0.685, 8.719, 12.127], [9.585, 5.311, 5.535], [0.893, 10.294, 11.68], [5.234, 4.849, 13.281], [4.741, 8.423, 7.79], [2.8, 8.81, 15.148], [8.273, 7.571, 13.811], [5.104, 2.772, 8.892], [7.712, 8.009, 11.083], [5.697, 9.625, 5.712], [1.774, 3.389, 8.246], [0.943, 6.187, 11.334], [5.662, 4.224, 6.777], [7.03, 6.525, 11.121], [3.788, 7.325, 8.545], [7.128, 9.135, 10.085], [4.387, 4.547, 24.128], [7.887, 9.8, 24.146], [6.136, 1.883, 23.032], [7.887, 0.768, 22.754], [2.653, 7.388, 20.907], [7.782, 2.359, 18.761], [6.138, 8.505, 24.516], [4.388, 3.294, 22.543], [7.89, 8.549, 22.561], [2.775, 1.224, 16.979], [6.202, 0.013, 17.06], [6.134, 5.695, 24.561], [6.133, 0.449, 24.568], [9.606, 1.331, 17.046], [6.168, 2.159, 20.849], [2.62, 6.045, 19.044], [4.288, 8.827, 20.414], [6.127, 6.317, 19.003], [6.133, 7.444, 20.734], [4.387, 0.767, 22.746], [9.671, 6.03, 19.079], [0.918, 3.495, 20.436], [4.386, 9.802, 24.143], [0.886, 0.768, 22.747], [0.886, 4.549, 24.134], [7.786, 3.617, 20.428], [4.389, 8.547, 22.56], [6.1, 0.818, 19.07], [7.885, 4.547, 24.132], [9.681, 5.419, 17.006], [2.637, 0.451, 24.564], [0.912, 1.95, 19.042], [6.084, 9.915, 20.594], [2.687, 4.652, 20.598], [2.638, 7.137, 23.041], [9.633, 3.255, 24.507], [9.569, 4.664, 20.575], [6.264, 7.506, 17.278], [4.48, 3.646, 20.429], [0.886, 8.566, 20.482], [9.64, 8.508, 24.517], [7.957, 8.831, 20.473], [7.748, 5.003, 18.705], [2.493, 5.836, 16.992], [7.887, 6.023, 22.748], [9.636, 1.886, 23.036], [4.14, 7.589, 18.835], [9.638, 7.138, 23.042], [2.638, 5.696, 24.561], [4.348, 10.22, 18.845], [9.54, 2.173, 20.848], [9.64, 7.393, 20.946], [2.718, 2.161, 20.858], [2.638, 3.256, 24.499], [0.882, 3.295, 22.55], [9.638, 0.451, 24.568], [2.637, 1.884, 23.03], [7.886, 3.296, 22.546], [4.493, 2.299, 18.864], [9.636, 5.696, 24.562], [0.888, 6.02, 22.747], [4.8, 6.832, 14.925], [0.887, 8.546, 22.56], [9.507, 1.119, 19.078], [0.887, 9.802, 24.142], [6.137, 7.138, 23.04], [6.136, 3.253, 24.501], [2.804, 1.102, 19.048], [6.163, 4.77, 20.694], [8.165, 7.552, 18.953], [4.388, 6.02, 22.743], [2.637, 8.508, 24.514], [0.508, 1.414, 15.402], [9.281, 7.765, 10.687], [0.9, 4.824, 18.926], [3.546, 3.115, 16.233], [7.292, 6.359, 14.242], [7.838, 8.98, 16.992], [4.369, 8.852, 16.723], [9.506, 2.75, 14.591], [4.496, 5.067, 18.827], [2.386, 9.91, 20.201], [8.143, 3.63, 16.598], [3.113, 7.435, 13.696], [0.878, 5.465, 15.763], [0.579, 3.582, 11.88], [9.377, 2.55, 12.428], [9.935, 9.92, 20.2], [1.404, 3.388, 15.977], [0.846, 7.37, 18.874], [6.197, 4.536, 15.754], [7.907, 10.314, 19.039]]}, "structure_after_r2SCAN": {"cell_angstrom": [10.5, 10.5, 30.0], "elements": "Si O O O O O Si Si Si O O Si O O O O Si O Si O O Si Si O O O Si O O Si O O Si Si O Si O Si O O Si Si Si O O O O O Si O O O O O O O O O Si O O O Si O Si O Si O O O Si O Hf Hf Hf O O O O O O O O O O O O Hf Hf Hf O O Hf Hf Hf O Hf Hf O Hf Hf O O O O O Hf O O O Hf Hf O Hf O O O Hf O Hf O O O O O O O O Hf O O O O O O Hf Hf Hf O Hf O O O O Bi O O Bi O Bi La O O O La Bi Bi O Bi O O O O O", "tags": "11100010111010010101100000010100011110001100100101010010101101101001010122221122211221111112112221212121112211112111221221111222221221212221112211111111111111111111", "positions_angstrom": [[10.47, 7.36, 11.637], [8.996, 5.113, 10.036], [4.789, 10.153, 10.239], [1.648, 9.165, 5.81], [3.771, 7.743, 5.432], [7.476, 1.032, 6.073], [4.207, 3.838, 12.669], [8.667, 5.42, 8.486], [7.743, 5.036, 11.108], [0.63, 0.8, 12.819], [6.713, 4.013, 10.413], [5.131, 8.196, 6.219], [8.865, 8.541, 14.85], [7.151, 5.95, 8.366], [3.136, 3.356, 7.375], [4.131, 8.817, 12.424], [9.757, 3.975, 6.464], [8.278, 4.401, 12.472], [4.71, 3.02, 7.347], [4.785, 2.759, 11.591], [1.86, 4.312, 9.574], [0.182, 9.459, 6.426], [2.316, 7.725, 6.128], [6.136, 0.165, 8.095], [9.752, 8.157, 6.088], [8.655, 4.036, 7.652], [6.038, 0.501, 6.535], [2.396, 10.205, 10.923], [9.465, 2.635, 5.658], [1.603, 4.698, 11.138], [4.958, 1.707, 6.409], [1.26, 6.576, 5.709], [10.224, 6.617, 6.274], [3.694, 9.226, 10.925], [3.652, 3.09, 13.989], [5.81, 2.702, 10.332], [9.7, 6.857, 12.991], [5.891, 5.716, 7.377], [1.317, 1.88, 8.677], [0.708, 3.971, 7.181], [6.247, 10.427, 9.666], [5.96, 5.698, 14.411], [0.189, 0.71, 8.835], [9.818, 6.382, 7.845], [7.76, 8.584, 12.498], [0.458, 9.828, 8.002], [9.933, 0.17, 5.71], [6.71, 1.328, 10.385], [9.016, 1.282, 6.426], [3.04, 4.717, 11.922], [6.062, 6.858, 6.203], [10.436, 0.334, 10.384], [9.345, 1.273, 8.047], [4.539, 5.926, 8.269], [3.547, 7.821, 10.066], [2.402, 7.455, 7.738], [0.722, 8.736, 12.051], [9.585, 5.311, 5.535], [0.928, 10.305, 11.606], [5.356, 4.928, 13.085], [4.741, 8.423, 7.79], [2.772, 8.743, 15.074], [8.391, 7.612, 13.656], [5.104, 2.772, 8.892], [7.791, 8.026, 10.973], [5.697, 9.625, 5.712], [1.774, 3.389, 8.246], [1.052, 6.246, 11.206], [5.662, 4.224, 6.777], [7.103, 6.549, 11.093], [3.788, 7.325, 8.545], [7.181, 9.138, 9.984], [4.527, 4.539, 23.842], [8.027, 9.791, 23.86], [6.277, 1.874, 22.746], [8.027, 0.759, 22.468], [2.791, 7.361, 20.616], [7.927, 2.351, 18.467], [6.279, 8.497, 24.23], [4.528, 3.286, 22.258], [8.031, 8.541, 22.275], [2.866, 1.297, 16.752], [6.39, 0.015, 16.809], [6.275, 5.686, 24.275], [6.274, 0.44, 24.282], [9.765, 1.166, 16.814], [6.315, 2.151, 20.57], [2.755, 6.025, 18.764], [4.416, 8.808, 20.119], [6.257, 6.313, 18.71], [6.262, 7.431, 20.449], [4.527, 0.758, 22.46], [9.802, 6.018, 18.806], [1.038, 3.484, 20.158], [4.527, 9.793, 23.857], [1.027, 0.76, 22.461], [1.027, 4.54, 23.848], [7.917, 3.608, 20.144], [4.529, 8.538, 22.274], [6.227, 0.802, 18.804], [8.026, 4.539, 23.846], [9.774, 5.452, 16.744], [2.777, 0.443, 24.278], [1.04, 1.945, 18.8], [6.184, 9.898, 20.329], [2.818, 4.639, 20.313], [2.779, 7.129, 22.755], [9.774, 3.247, 24.221], [9.703, 4.649, 20.297], [6.436, 7.524, 17.003], [4.615, 3.636, 20.152], [1.026, 8.538, 20.193], [9.78, 8.499, 24.231], [8.08, 8.809, 20.207], [7.878, 4.993, 18.444], [2.641, 5.73, 16.71], [8.028, 6.014, 22.462], [9.776, 1.877, 22.75], [4.286, 7.568, 18.538], [9.779, 7.13, 22.756], [2.779, 5.688, 24.275], [4.481, 10.21, 18.554], [9.665, 2.163, 20.582], [9.792, 7.371, 20.667], [2.875, 2.147, 20.583], [2.778, 3.247, 24.213], [1.022, 3.287, 22.264], [9.778, 0.442, 24.282], [2.777, 1.876, 22.744], [8.027, 3.287, 22.26], [4.631, 2.287, 18.595], [9.777, 5.687, 24.276], [1.029, 6.012, 22.462], [4.854, 6.865, 14.745], [1.028, 8.538, 22.274], [9.641, 1.09, 18.815], [1.027, 9.794, 23.856], [6.278, 7.13, 22.754], [6.276, 3.245, 24.215], [2.932, 1.088, 18.783], [6.292, 4.764, 20.413], [8.288, 7.531, 18.707], [4.528, 6.012, 22.457], [2.777, 8.5, 24.228], [0.717, 1.392, 15.238], [9.35, 7.784, 10.538], [1.028, 4.815, 18.649], [3.629, 3.27, 16.117], [7.361, 6.465, 14.123], [8.034, 9.006, 16.763], [4.541, 8.866, 16.44], [9.618, 2.732, 14.476], [4.626, 5.043, 18.542], [2.517, 9.88, 19.912], [8.225, 3.632, 16.316], [3.117, 7.43, 13.567], [0.961, 5.448, 15.506], [0.654, 3.69, 11.933], [9.457, 2.574, 12.352], [10.089, 9.884, 19.891], [1.463, 3.413, 15.802], [0.986, 7.357, 18.572], [6.264, 4.576, 15.554], [8.023, 10.319, 18.841]]}, "run_times": ["melt and quench of 2 cells with the learned potential PET-MAD, 64 runs (164 atoms): 2,636 to 8,797 s each on 4 vCPUs (AMD EPYC, Intel Xeon).", "r²SCAN relaxation, 127 runs (164 atoms): 116 to 1,249 s each on 16 vCPUs (AMD EPYC, Intel Xeon).", "HSE06 single point, 4 runs (164 atoms): 659 to 1,110 s each on 16 vCPUs (Intel Xeon)."]}